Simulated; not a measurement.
{"formula": "C15H14N3O2Pd", "space_group": "P-1", "property": "Bader charges", "method": {"name": "r²SCAN+rVV10, with Bader's analysis of the density", "program": "our DFT code", "known_error": "In our tests on over 100 crystals, our DFT code's and VASP's mean charges of an element differed by 0.01 e in the median, and by about 0.3 e at most, in perchlorates, where our DFT code's match a calculation with all the electrons."}, "notes": ["Sites are numbered by element in the order of the structure's list, and are given only where an element's atoms differ by 0.05 e or more.", "A Bader charge is not an oxidation state: in a salt it's usually smaller, and in an alloy it also counts how the atoms share the space.", "Our own script averages the atoms' charges, and gives any maximum of the density on a bond between two like atoms of a non-metal or metalloid to those atoms."], "caution": "The crystal's structure or ground state is in some doubt; see the notes after the results.", "structure": {"cell": {"a": 6.218, "b": 10.137, "c": 11.028, "alpha": 86.79, "beta": 80.43, "gamma": 77.74}, "sites": [["N", "2i", -0.0047, 0.389, 0.2833], ["N", "2i", 0.15, 0.509, 0.6718], ["N", "2i", 0.1434, 0.3314, 0.353], ["H", "2i", 0.0418, 0.1065, 0.5338], ["H", "2i", 0.0142, 0.4443, 0.9055], ["H", "2i", 0.0277, 0.1891, 0.1917], ["H", "2i", 0.1404, 0.7316, 0.4486], ["H", "2i", 0.1201, 0.7626, 0.0179], ["H", "2i", 0.2208, 0.8746, 0.3655], ["H", "2i", 0.1679, 0.6608, 0.2168], ["H", "2i", 0.2513, 0.0257, 0.6863], ["H", "2i", 0.255, 0.3437, 0.058], ["H", "2i", 0.2432, 0.9816, 0.0931], ["H", "2i", 0.2995, 0.6593, 0.9034], ["H", "2i", 0.3514, 0.8182, 0.9296], ["H", "2i", 0.3895, 0.1286, 0.847], ["H", "2i", 0.409, 0.5565, 0.367], ["Pd", "2i", 0.1667, 0.4165, 0.5112], ["C", "2i", 0.1309, 0.8402, 0.4506], ["C", "2i", 0.1937, 0.4204, 0.8797], ["C", "2i", 0.1886, 0.1441, 0.2163], ["C", "2i", 0.2673, 0.2085, 0.3054], ["C", "2i", 0.2875, 0.4482, 0.7594], ["C", "2i", 0.2939, 0.7306, 0.9753], ["C", "2i", 0.3107, 0.0269, 0.1612], ["C", "2i", 0.33, 0.3641, 0.9646], ["C", "2i", 0.3476, 0.6384, 0.1886], ["C", "2i", 0.4074, 0.9775, 0.7153], ["C", "2i", 0.4343, 0.8116, 0.5577], ["C", "2i", 0.4381, 0.6675, 0.0681], ["C", "2i", 0.4725, 0.1424, 0.3426], ["C", "2i", 0.4836, 0.0351, 0.8057], ["C", "2i", 0.5177, 0.419, 0.7257], ["O", "2i", 0.2235, 0.8725, 0.5539], ["O", "2i", 0.4685, 0.2707, 0.5216]], "relaxed_in": "r²SCAN+rVV10", "starting_structure": "a measured one from the Crystallography Open Database"}, "values": {"mean_charges_e": {"N": -0.46, "H": 0.06, "Pd": 0.51, "C": 0.16, "O": -1.18}, "charges_of_unlike_sites_e": {"N1": -0.06, "N2": -0.61, "N3": -0.69, "H1": 0.06, "H2": 0.07, "H3": 0.09, "H4": 0.08, "H5": 0.01, "H6": 0.07, "H7": 0.04, "H8": 0.08, "H9": 0.06, "H10": 0.06, "H11": 0.05, "H12": 0.03, "H13": 0.07, "H14": 0.08, "C1": 0.4, "C2": -0.04, "C3": -0.02, "C4": 0.42, "C5": 0.33, "C6": -0.03, "C7": -0.04, "C8": -0.05, "C9": -0.04, "C10": -0.04, "C11": 1.57, "C12": -0.01, "C13": -0.01, "C14": -0.03, "C15": -0.02, "O1": -1.15, "O2": -1.21}, "mean_basin_volumes_Å3": {"N": 11.3, "H": 6.3, "Pd": 20.2, "C": 10.2, "O": 14.3}}, "ground_state": {"method": "r²SCAN+rVV10", "program": "our DFT code", "energy_above_hull_meV_per_atom": 258, "magnetic_order": "none"}, "notes_on_the_results": {"notes": ["The basins leave out 3% of the cell, where the density is under 0.001 electrons per bohr³.", "The remaining notes are on the crystal's structure and ground state.", "Its volume ends 6% smaller and its cell's a ends 6% shorter than in the measured structure from which it began. The calculation leaves out thermal and zero-point expansion.", "In our tests on crystals of molecules, so narrow a gap in r²SCAN+rVV10 was typically 25 to 40% narrower than HSE06's."]}, "run_times": {"this_property": ["Our DFT code, r²SCAN+rVV10 single point with Bader charges (70 atoms, 72 k-points): 68 s on 16 vCPUs (Intel Xeon)."]}}